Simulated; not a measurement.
{"material": "amorphous In₅Se₉₅", "nominal_atomic_percent": {"In": 5.0, "Se": 95.0}, "how_its_cells_were_made": "A learned potential (a NEP) cooled 6 melts of about 99 atoms (starting temperature 1200 K) at 0.7 K/ps, under 0.3 GPa, and another, PET-MAD, annealed them. VASP, in r²SCAN+rVV10 without spin, then relaxed each glass's atoms and volume at 0 K. The melts were cooled under a load, which was chosen to bring six trial glasses near their measured densities. So fast a quench leaves more disorder than a real glass has, and the composition may really crystallise or unmix.", "cells": 6, "density": {"method": "The volume that VASP's r²SCAN+rVV10 gave after the learned potential's quench.", "known_error": "It was about 4% under the measured density in 32 chalcogenide glasses and films.", "g_per_cm3": 4.35}, "thermal_conductivity": {"method": "Calculated by the harmonic theory of Allen and Feldman, in r²SCAN+rVV10 without spin, by our plane-wave PAW DFT code. That relaxed each cell's atoms again at its volume, to 0.003 eV/Å, and found its force constants by perturbation theory, at 300 eV and Γ. They were interpolated to 4×4×4 wavevectors, with the long-ranged forces of the Born charges. Those forces are left out in cells 1, 2 and 4, where the filled and empty levels at that k-point, which may be a defect's, lie within 0.5 eV, and the levels there are smeared by 0.05 eV. A mode's diffusivity sums its couplings to the others by the heat flux, and we gave that sum's delta function a Gaussian's standard deviation of 0.33 to 0.35 meV, which is four spacings of the lower half of the modes. The modes have Bose–Einstein statistics, and the structure is frozen at every temperature. Anharmonicity, the long free paths of sound waves, any electrons' heat and a film's interfaces are left out.", "known_error": "It usually reads low, and it failed its check on changes. For about 35 chalcogenide glasses and films at room temperature, it gave a median of about 0.75 of the measured value, and 0.6 to 1.15 for eight in ten. Most bulk selenides read about 0.7, as did Ge₂Sb₂Te₅, the best-measured film, while one laboratory's films and two Te-rich glasses mostly read high. It followed the changes among bulk Ge–Ga–Se glasses, but among like tellurides it did worse than assuming none. Other temperatures are unchecked, and many such glasses soften or crystallise below 600 K.", "numerical_tests": "In tests on about ten chalcogenide cells, another k-point moved the value at 300 K by up to 4%, and the recommended 500 eV by about 1% at most. Leaving out the Born charges' forces lowered it by 2 to 6%. VASP's force constants, with our own sum, gave 7% more in one cell. Twice the atoms moved GeSe₂'s by −1 ± 3%.", "cautions": ["Some of these results are doubtful; see the notes after them."], "at_300_k_w_per_m_k": 0.132, "its_standard_error_over_the_cells": 0.004, "by_cell_at_300_k_w_per_m_k": {"1": 0.126, "2": 0.14, "3": 0.119, "4": 0.142, "5": 0.134, "6": 0.129}, "thermal_diffusivity_at_300_k_mm2_per_s": 0.102, "by_temperature_w_per_m_k": {"100 K": 0.122, "150 K": 0.128, "200 K": 0.13, "250 K": 0.131, "300 K": 0.132, "400 K": 0.132, "500 K": 0.133, "600 K": 0.133}, "notes_on_the_results": {"cautions": ["In cells 2 and 6, some interpolated modes away from Γ are imaginary, and are left out."]}}, "minimum_thermal_conductivity": {"method": "Cahill and Pohl's formula, for comparison, with the speeds of sound from Voigt's averages of VASP's r²SCAN+rVV10 elastic constants. For those a learned potential proposed how the ions follow a strain.", "known_error": "It reads high. For about 35 chalcogenides, the value at 300 K was a median 1.3 times the measured one, and 1.1 to 2.1 for eight in ten. Such cells' Young's moduli average about 14% under the measured ones, so the speeds are probably a little low.", "longitudinal_and_transverse_speeds_km_per_s": [1.98, 1.06], "at_300_k_w_per_m_k": 0.23, "at_high_temperature_w_per_m_k": 0.23}, "thermodynamics": {"method": "Our harmonic sums over the same r²SCAN+rVV10 modes of our DFT code, at constant volume.", "known_error": "They weren't checked against measurements. They leave out anharmonicity, expansion, the glass transition and the configurational entropy.", "heat_capacity_j_per_g_k": {"100 K": 0.227, "150 K": 0.264, "200 K": 0.281, "250 K": 0.29, "300 K": 0.296, "400 K": 0.301, "500 K": 0.304, "600 K": 0.305}, "vibrational_entropy_at_300_k_j_per_k_and_mole_of_atoms": 44.9, "zero_point_energy_mev_per_atom": 23.7}, "vibrations": {"method": "Our sums over the same harmonic r²SCAN+rVV10 modes and Allen–Feldman diffusivities of our DFT code, with the cells pooled. A participation ratio is 1 where all atoms share a mode's energy equally.", "known_error": "They weren't checked against measurements. In four cells of various glasses, VASP's wavenumbers agreed within about 5 cm⁻¹ (root mean square). So small a cell describes the lowest band poorly, and overstates a localised mode's participation ratio.", "columns": ["per cent of the modes", "their mean diffusivity in mm²/s", "per cent of the conductivity at 300 K", "their mean participation ratio at Γ", "per cent of the infrared intensity at Γ, by the Born charges of cells 3, 5 and 6"], "by_wavenumber_per_cm": {"0 to 20": [3.9, 0.384, 15.4, 0.49, 0.3], "20 to 40": [12.1, 0.232, 28.6, 0.5, 2.1], "40 to 60": [13.1, 0.17, 22.7, 0.49, 4.5], "60 to 80": [11.2, 0.119, 13.5, 0.45, 6.8], "80 to 100": [9.2, 0.082, 7.6, 0.36, 7.2], "100 to 120": [8.3, 0.06, 5.0, 0.29, 6.6], "120 to 140": [6.3, 0.032, 2.0, 0.2, 5.2], "140 to 160": [2.0, 0.01, 0.2, 0.09, 4.6], "160 to 180": [2.0, 0.013, 0.2, 0.07, 8.9], "180 to 200": [2.1, 0.011, 0.2, 0.08, 13.2], "200 to 220": [5.5, 0.02, 1.1, 0.14, 13.8], "220 to 240": [6.5, 0.023, 1.4, 0.16, 11.6], "240 to 260": [8.9, 0.016, 1.3, 0.15, 7.2], "260 to 280": [8.3, 0.011, 0.8, 0.11, 6.9], "280 to 300": [0.6, 0.008, 0.0, 0.05, 0.4], "300 to 320": [0.1, 0.0, 0.0, 0.02, 0.0], "320 to 340": [0.2, 0.0, 0.0, 0.02, 0.7]}}, "dielectric_response": {"method": "Perturbation theory in r²SCAN+rVV10 by our DFT code, on one shifted k-point, with the ions' part from the harmonic modes at Γ. One soft mode can dominate that part in a cell, so these are medians over cells 3, 5 and 6.", "known_error": "These weren't checked against measurements, and defect levels in a quenched cell's gap can inflate them. In 99 chalcogenide cells the electronic constant was a median 6% above that of a method in VASP, and the static one 9%.", "electronic_dielectric_constant": 7.33, "static_dielectric_constant": 10.3, "mean_born_charges_e": {"In": 2.69, "Se": -0.12}}, "run_times": ["r²SCAN+rVV10 relaxation, perturbation theory and Allen–Feldman sums in our DFT code, 3 runs (97 to 101 atoms): 1,019 to 1,157 s each on 16 vCPUs (AMD EPYC).", "r²SCAN+rVV10 relaxation, perturbation theory with a field and Allen–Feldman sums in our DFT code, 3 runs (97 to 101 atoms): 1,090 to 1,332 s each on 16 vCPUs (AMD EPYC)."]}